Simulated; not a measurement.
{"formula": "Ba4RhSbO8", "space_group": "Cmmm", "property": "band gap under pressure", "method": {"name": "r²SCAN, from cells of slightly less and more volume with the shape and atoms relaxed, at 0 K", "program": "dft", "known_error": "In our tests of r²SCAN on nine mostly stiff crystals without moments, the gap's dE/d ln V was on average 1.0 eV from the measured one and its dE/dP 7 meV per GPa, though a soft crystal's error per GPa can be many times that."}, "notes": ["The slopes leave out spin–orbit coupling, which can change them."], "caution": "The crystal's structure or ground state is in some doubt; see the notes after the results.", "values": {"gap_slope_with_pressure_meV_per_GPa": 26.6, "gap_slope_with_log_volume_eV": -2.99, "least_direct_gap_slope_with_log_volume_eV": -1.95, "hydrostatic_bulk_modulus_GPa": 112}, "structure": {"cell": {"a": 5.76, "b": 13.321, "c": 5.76}, "sites": [["Ba", "4i", 0, 0.3535, 0], ["Ba", "4j", 0, 0.144, 0.5], ["Rh", "2a", 0, 0, 0], ["Sb", "2c", 0.5, 0, 0.5], ["O", "4i", 0, 0.158, 0], ["O", "4j", 0, 0.3509, 0.5], ["O", "8o", 0.2535, 0, 0.2576]], "relaxed_in": "r²SCAN", "starting_structure": "a guess, made by putting other elements into another crystal's structure, and relaxing or resizing it with learned potentials"}, "ground_state": {"method": "r²SCAN", "program": "dft", "energy_above_hull_meV_per_atom": 0, "band_gap_eV": 0.51, "band_gap_with_spin_orbit_eV": 0.49, "magnetic_order": "none"}, "notes_on_the_results": {"notes": ["With 2% less and more volume (steps of 0.02 in ln V), and the shape and atoms relaxed, the pressure changes by +2.38 and −2.11 GPa, which is a bulk modulus of 112 GPa. Each 1% of volume changes a by 0.31%, b by 0.40% and c by 0.30%.", "The r²SCAN gap changes by +59 meV when squeezed and by −61 meV when stretched, so dE/d ln V is −2.99 eV and dE/dP is 26.6 meV per GPa.", "The least direct gap changes by +42 meV when squeezed and by −37 meV when stretched, so its dE/d ln V is −1.95 eV and its dE/dP is 17.4 meV per GPa.", "The remaining notes are on the crystal's structure and ground state.", "In our tests on compounds of Rh, Ir, Pd, Pt or Au with oxygen or a halogen, so narrow a gap in r²SCAN was typically 45 to 65% narrower than HSE06's, which may itself be too wide."]}, "run_times": {"this_property": ["r²SCAN relaxation in a fixed cell, 6 runs (14 atoms, 200 k-points): from 10 s (1 step) to 20 s (4 steps) on 16 vCPUs (AMD EPYC), summing to 87 s.", "r²SCAN single point with band energies, 3 runs (14 atoms, 120 k-points, bands at 36 k-points): 20 to 23 s each on 4 vCPUs (AMD EPYC), summing to 65 s.", "Together these used 28 vCPU-minutes."]}}